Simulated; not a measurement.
{"formula": "Tl2Ga2Sb2O7", "space_group": "P-3m1", "property": "band gap", "method": {"name": "HSE06, without phonons or spin–orbit coupling, but for the values that name the coupling", "program": "dft", "known_error": "In our tests on 31 oxides and halides of Zn, Cd, Ga, In, Ge, Sn or Sb, HSE06's gap was nearly always narrower than the measured one, by 0.55 eV on average."}, "notes": ["HSE06's band edges were sought on its k-mesh, at points where the ground state's bands lie at or near their edges, and where its own levels pointed to a narrower gap. So a place that symmetry doesn't fix is usually taken from those bands, and is only rough.", "The change that spin–orbit coupling makes to the gap is from HSE06 made self-consistent with it.", "Coordinates of k are in the reciprocal axes of the conventional cell."], "values": {"band_gap_eV": 3.92, "gap_type": "indirect", "valence_top_at": "M", "conduction_bottom_at": "K", "least_direct_gap_eV": 3.99, "least_direct_gap_at": "near k = (0.34, 0.31, 0)", "band_gap_with_spin_orbit_eV": 3.86, "least_direct_gap_with_spin_orbit_eV": 3.93}, "structure": {"cell": {"a": 5.778, "c": 8.444}, "sites": [["Tl", "2d", "1/3", "2/3", 0.4098], ["Ga", "2c", 0, 0, 0.2114], ["Sb", "2d", "1/3", "2/3", 0.8398], ["O", "1a", 0, 0, 0], ["O", "6i", 0.1721, 0.8279, 0.7091]], "relaxed_in": "r²SCAN", "starting_structure": "a calculated one, made by putting other elements into a structure from the Materials Project or the Crystallography Open Database and relaxing it with the learned potential PET-OMat"}, "ground_state": {"method": "r²SCAN", "program": "dft", "energy_above_hull_meV_per_atom": 25, "band_gap_eV": 3.25, "band_gap_with_spin_orbit_eV": 3.19, "magnetic_order": "none"}, "run_times": {"this_property": ["HSE06 single point with band energies, 2 runs (13 atoms): 17 s (18 k-points, bands at 3 k-points) and 65 s (36 k-points, bands at 5 k-points) on 16 vCPUs (Intel Xeon).", "HSE06+SOC single point with band energies (13 atoms, 18 k-points, bands at 3 k-points): 2.4 min on 16 vCPUs (Intel Xeon).", "Together these used 60 vCPU-minutes."]}}